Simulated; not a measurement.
{"formula": "MnRuPt6", "space_group": "C2/m", "property": "altermagnetism and spin splitting", "method": {"name": "r²SCAN", "program": "dft", "known_error": "Its classing of a given order agreed with a second analysis for all 137 antiferromagnets in our tests, so it is as sure as the calculated order and structure."}, "notes": ["In the calculated order, spins are opposed in all of the Mn–Ru pairs at 3.91 Å and in none of the Mn–Mn pairs at 3.92 Å. The real crystal's pattern can be another.", "The values leave out spin–orbit coupling.", "The remaining notes are on the crystal's structure and ground state.", "The magnetic orders were compared without spin–orbit coupling, which is strong on Ru, and can change which is lowest.", "r²SCAN can give a metal moments that are too large, or that the real one lacks, and can choose the wrong order."], "structure": {"cell": {"a": 8.768, "b": 3.915, "c": 7.82, "beta": 116.58}, "sites": [["Mn", "2a", 0, 0, 0], ["Ru", "2c", 0, 0, 0.5], ["Pt", "4i", 0.2509, 0, 0.3751], ["Pt", "4i", 0.2486, 0, 0.8748], ["Pt", "4i", 0.5001, 0, 0.2487]], "relaxed_in": "r²SCAN", "starting_structure": "a calculated one from the Alexandria database"}, "values": {"is_altermagnet": false, "largest_spin_moment_within_a_sphere_μB": 4.02}, "ground_state": {"method": "r²SCAN", "program": "dft", "energy_above_hull_meV_per_atom": 63, "magnetic_order": "antiferromagnetic"}, "notes_on_the_results": {"notes": ["It isn't an altermagnet, since a translation takes one spin's atoms to the other's, which makes the two spins' bands the same at every k-point. None of the orders that were searched is one."]}}